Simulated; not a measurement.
{"property": "core-level binding energies and their shifts (XPS)", "surface": "amorphous InGaZnO₄ with 6.9 OH per nm²", "species": "Ru(EtCp)2 (bis(ethylcyclopentadienyl)ruthenium), adsorbed whole. No atom of it is within bonding distance of the surface, and it has no ordinary hydrogen bond.", "structure_from": "r²SCAN+rVV10 in our DFT code relaxed it, after a search with a learned potential. It's the lowest structure found in which the adsorbate stays whole, and its reactions, which may lead lower, weren't searched for. In that functional it lies at -1.28 eV from the clean slab and the free adsorbate.", "series": ["Core levels after adsorption of compounds of Ru on amorphous InGaZnO₄ with 6.9 OH per nm², changing the ligands", "Core levels after adsorption of Ru(EtCp)2 on hydroxylated amorphous oxides, changing the oxide"], "slab": "The slab was cut from a glass that the learned potential PET-MAD-S 1.6 quenched from the melt, and that r²SCAN+rVV10 relaxed to zero stress. Its lower part is held, and carries three split water molecules. That potential placed the water, and annealed the slab, and r²SCAN+rVV10 then chose among several forms. Here its cell has 55 O, 12 Zn, 12 In, 12 Ga, 32 H, Ru and 14 C in all, on 1.16 nm², which makes 0.86 of the added species per nm². This is one patch of 1.2 nm² of one glass, whose sites differ from each other and from other patches'. The clean face is metastable, as a rearranged form of a slab of 105 atoms lies about 0.4 eV lower in r²SCAN+rVV10.", "definition": "A binding energy is the energy that takes one electron out of that atom's core shell, with the other electrons relaxed and the nuclei held, as in the main line of an X-ray photoelectron spectrum (XPS). It counts from the clean face's vacuum level, with the substrate's own lines held where they are on the clean face, as spectra are aligned in practice. A measured spectrum counts from the sample's Fermi level, and so lies several eV lower, so it's the distances between the lines here, the substrate's included, that compare with one. A shift is this line less the other, so that a positive one is a higher binding energy. Its initial-state part is the change in the depth of the shell's Kohn–Sham level without a hole, and its final-state part is the rest, which is negative where the hole is better screened. Satellites, multiplets and vibrations are left out.", "method": "Plane-wave PAW DFT in VASP 6.6.1, in r²SCAN, HSE06 and PBEsol, all on that one structure, with a cutoff of 450 eV, real-space projectors, Gaussian smearing of 0.05 eV, the Γ point, and the Coulomb kernel cut off across the vacuum. The PAW files are O, Zn, In_d, Ga_d, H, Ru and C. Each energy is the difference of two self-consistent total energies, with and without the hole (ΔSCF). The hole is spherical and has no spin, and the rest of the core is frozen. The runs have no spin. The electron leaves the slab. Our own classical correction turns the thin slab, with a hole in every cell, into a thick solid with one hole. It treats the hole as a charge in a layered dielectric (after Komsa and Pasquarello, Phys. Rev. Lett. 110, 095505, 2013), whose permittivity is the slab's own answer to a field in r²SCAN. With a hole the bands' fillings are held, with few or no empty bands, so VASP's warnings of too few bands and of their order are expected. The energy is minimised until a step gains under 3 meV, or for at most 16 steps (twice, if those still gain over 30), in PBEsol from the ground state's orbitals, and then in each other functional from the last one's. That aims at the state which grows out of the ground state, though where the hole pulls an empty level down, electrons can drift into it. Charges are Bader's, from critic2, and count the hole's own. They're only a rough guide to a shift, since a hole makes its atom's basin swell, and the border between two atoms of one element moves easily. So a species' gain of Bader electrons overstates what the hole draws from the slab, most of all where its atom is bonded to the surface. A bond here is a distance within about 0.4 Å of the sum of two covalent radii.", "scale": "The calculation gives only differences, so each functional is made to match one measured line of each element, which no shift depends on: Ru 3d5/2 at 280 eV from the Fermi level in ruthenium (as given by the X-Ray Data Booklet), with HSE06 made to match r²SCAN on RuCp2 gas instead; C 1s at 290.84 eV in CH4 gas (as given by Wang and Chong, 2025); Ga 2p3/2 at 1116.4 eV from the Fermi level in gallium (as given by the X-Ray Data Booklet), with HSE06 made to match r²SCAN on GaMe3 gas instead; In 3d5/2 at 443.9 eV from the Fermi level in indium (as given by the X-Ray Data Booklet), with HSE06 made to match r²SCAN on InMe3 gas instead; O 1s at 539.9 eV in H2O gas (as given by Ozaki et al., 2016); Zn 2p3/2 at 1021.8 eV from the Fermi level in zinc (as given by the X-Ray Data Booklet), with HSE06 made to match r²SCAN on ZnMe2 gas instead. ", "known_errors": "Our lab check was on OH, water and small molecules on oxides, half of them on TiO₂. r²SCAN missed 14 measured shifts between two lines of one element in one sample by 0.30 eV on average, or 11% of their mean size (HSE06 by 0.31 eV and PBEsol by 0.29 eV), and by 1.1 at most, and had the right sign in 14 of the 14 of 0.2 eV or more. It missed 4 distances between lines of unlike elements by 0.34 eV on average, or 0.16% (HSE06 by 0.26 eV and PBEsol by 0.53 eV), and by 0.5 at most. That met our own marks. It had no case like this one, with such a species on this sort of substrate, so these values' errors may be larger. A transition metal's own line in a compound is less sure: r²SCAN missed 6 measured shifts of Ti, Cr, Fe and Co between gases by 0.45 eV on average, or 18% (HSE06 by 0.30 eV). The scale of Ru, Ga, In and Zn is set in a metallic crystal, and carries over to other materials less well. On such scales r²SCAN's binding energies of gases were off from measurements by -0.1 to +0.1 eV for Sn, -1.2 to -0.3 eV for Ti, -1.1 to -0.3 eV for Cr, +0.3 to +0.4 eV for Fe and +0.2 to +0.9 eV for Co (at most 0.3%), and no other element was tested. A distance between such a line and another element's has that error too, and shifts between like compounds should be surer. On the molecules by which we chose the PAW files, r²SCAN's shifts differed on average from those of all-electron PySCF, whose whole core relaxes, by 0.34 eV for Ru (5%; 3 molecules; 0.07 eV in the final-state part alone), 0.05 eV for C (1%; 10 molecules; 0.03 eV in the final-state part alone), 0.04 eV for Ga (2%; 4 molecules; 0.29 eV in the final-state part alone), 0.04 eV for In (2%; 3 molecules; 0.08 eV in the final-state part alone), 0.03 eV for O (2%; 8 molecules; 0.05 eV in the final-state part alone) and 0.14 eV for Zn (6%; 3 molecules; 0.29 eV in the final-state part alone). In tests on a few insulators and semiconductors, a line moved by 0.03 eV on average and 0.16 at most with the holes twice as far apart, at the same coverage (21 holes, in PBEsol); by 0.03 eV on average and 0.10 at most with a thicker slab (9 holes, in PBEsol); by 0.01 eV on average and 0.08 at most with a finer k-mesh (15 holes, in PBEsol); by 0.03 eV on average and 0.13 at most with a cutoff of 600 eV and exact projectors (9 holes, in r²SCAN). Between our thin slabs of one compound, the distance of the substrate's own lines from each other varies by up to about 0.4 eV (0.7 in SrTiO₃). No shift of a surface species from a free molecule was checked against measurements, and such a one also has the error of the face's vacuum level. The lines are for this coverage, and include the field of the species in the other cells. In three PBEsol tests outside metals, a quarter of the coverage moved a line by 0.14 to 0.37 eV, or 14 to 27% of the species' change to the vacuum level. A line also depends on its structure: bonds 0.02 Å shorter moved one molecule's Hf 4f by 0.22 eV.", "substrate": {"about": "Its own lines are of a hole on one atom near the clean slab's middle, which is only 5 Å under its outermost atoms, moved by their initial-state shifts to the mean of that element's atoms there.", "binding_energy_eV": {"In 3d5/2": {"r²SCAN": 448.97, "HSE06": 449.05, "PBEsol": 448.82}, "Ga 2p3/2": {"r²SCAN": 1121.72, "HSE06": 1121.84, "PBEsol": 1121.49}, "Zn 2p3/2": {"r²SCAN": 1025.85, "HSE06": 1025.97, "PBEsol": 1025.75}, "O 1s": {"r²SCAN": 534.55, "HSE06": 534.54, "PBEsol": 534.64}}, "standard_deviation_of_those_atoms'_levels_in_r²SCAN_eV": {"In": 0.35, "Ga": 0.36, "Zn": 0.21, "O": 0.43}, "electronic_permittivity_in_the_slab's_middle_in_r²SCAN": 4.0, "change_of_the_vacuum_level_from_the_clean_face's_in_r²SCAN_eV": -0.39}, "lines": [{"line": "Ru 3d5/2", "atom": "Ru1", "which_is": "Ru in Ru(EtCp)2 (which has no bond to the surface), bonded to 10 C", "atoms_like_it_with_itself": 1, "bond_lengths_ang": {"C": "2.17 to 2.21"}, "height_over_the_clean_face's_outermost_heavy_atom_ang": 2.0, "binding_energy_eV": {"r²SCAN": 285.18, "HSE06": 285.21, "PBEsol": 285.05}, "shifts": [{"from": "free Ru(EtCp)2's Ru bonded to 10 C", "eV": {"r²SCAN": -0.3, "HSE06": -0.28, "PBEsol": -0.38}, "initial-state_part_in_r²SCAN_eV": 0.54, "final-state_part_in_r²SCAN_eV": -0.84}], "in_r²SCAN": {"bader_charge_without_and_with_the_hole_e": [0.56, 0.35], "species'_gain_of_bader_electrons_with_the_hole": 0.09, "correction_for_the_hole's_images_already_included_eV": 3.22}}, {"line": "C 1s", "atom": "C2", "which_is": "C in Ru(EtCp)2 (which has no bond to the surface), bonded to H, 2 C and Ru", "atoms_like_it_with_itself": 8, "bond_lengths_ang": {"H": [1.08], "C": [1.43, 1.44], "Ru": [2.19]}, "height_over_the_clean_face's_outermost_heavy_atom_ang": 0.5, "binding_energy_eV": {"r²SCAN": 289.25, "HSE06": 289.38, "PBEsol": 289.29}, "shifts": [{"from": "free Ru(EtCp)2's C bonded to H, 2 C and Ru (the one at 289.76 eV in r²SCAN, 1.43, 1.43 and 2.18 Å from its heavy neighbours)", "eV": {"r²SCAN": -0.51, "HSE06": -0.47, "PBEsol": -0.6}, "initial-state_part_in_r²SCAN_eV": 0.44, "final-state_part_in_r²SCAN_eV": -0.95}], "in_r²SCAN": {"bader_charge_without_and_with_the_hole_e": [-0.26, -1.25], "species'_gain_of_bader_electrons_with_the_hole": 0.09, "range_of_the_like_atoms'_initial-state_shifts_from_this_one_eV": [-0.23, 0.1], "correction_for_the_hole's_images_already_included_eV": 3.16}}, {"line": "C 1s", "atom": "C3", "which_is": "C in Ru(EtCp)2 (which has no bond to the surface), bonded to 3 C and Ru", "atoms_like_it_with_itself": 2, "bond_lengths_ang": {"C": [1.43, 1.43, 1.49], "Ru": [2.19]}, "height_over_the_clean_face's_outermost_heavy_atom_ang": 2.8, "binding_energy_eV": {"r²SCAN": 289.55, "HSE06": 289.67, "PBEsol": 289.65}, "shifts": [{"from": "free Ru(EtCp)2's C bonded to 3 C and Ru", "eV": {"r²SCAN": -0.41, "HSE06": -0.38, "PBEsol": -0.48}, "initial-state_part_in_r²SCAN_eV": 0.37, "final-state_part_in_r²SCAN_eV": -0.78}], "in_r²SCAN": {"bader_charge_without_and_with_the_hole_e": [-0.1, -1.2], "species'_gain_of_bader_electrons_with_the_hole": 0.08, "range_of_the_like_atoms'_initial-state_shifts_from_this_one_eV": [0.0, 0.15], "correction_for_the_hole's_images_already_included_eV": 3.27}}, {"line": "C 1s", "atom": "C4", "which_is": "C in Ru(EtCp)2 (which has no bond to the surface), bonded to 3 H and C", "atoms_like_it_with_itself": 2, "bond_lengths_ang": {"H": [1.09, 1.09, 1.09], "C": [1.52]}, "height_over_the_clean_face's_outermost_heavy_atom_ang": 1.1, "binding_energy_eV": {"r²SCAN": 289.57, "HSE06": 289.62, "PBEsol": 289.47}, "shifts": [{"from": "free Ru(EtCp)2's C bonded to 3 H and C", "eV": {"r²SCAN": -0.71, "HSE06": -0.67, "PBEsol": -0.82}, "initial-state_part_in_r²SCAN_eV": 0.39, "final-state_part_in_r²SCAN_eV": -1.1}], "in_r²SCAN": {"bader_charge_without_and_with_the_hole_e": [-0.05, -1.12], "species'_gain_of_bader_electrons_with_the_hole": 0.07, "range_of_the_like_atoms'_initial-state_shifts_from_this_one_eV": [0.0, 0.05], "correction_for_the_hole's_images_already_included_eV": 3.13}}, {"line": "C 1s", "atom": "C5", "which_is": "C in Ru(EtCp)2 (which has no bond to the surface), bonded to 2 H and 2 C", "atoms_like_it_with_itself": 2, "bond_lengths_ang": {"H": [1.09, 1.1], "C": [1.49, 1.53]}, "height_over_the_clean_face's_outermost_heavy_atom_ang": 3.0, "binding_energy_eV": {"r²SCAN": 290.07, "HSE06": 290.15, "PBEsol": 290.03}, "shifts": [{"from": "free Ru(EtCp)2's C bonded to 2 H and 2 C", "eV": {"r²SCAN": -0.36, "HSE06": -0.32, "PBEsol": -0.44}, "initial-state_part_in_r²SCAN_eV": 0.41, "final-state_part_in_r²SCAN_eV": -0.77}], "in_r²SCAN": {"bader_charge_without_and_with_the_hole_e": [0.12, -1.07], "species'_gain_of_bader_electrons_with_the_hole": 0.07, "range_of_the_like_atoms'_initial-state_shifts_from_this_one_eV": [0.0, 0.06], "correction_for_the_hole's_images_already_included_eV": 3.32}}], "agreement_of_the_functionals": {"shifts_whose_sign_they_agree_on": 5, "shifts_whose_sign_they_disagree_on": 0, "their_mean_span": "0.12 eV, or 26% of the shifts' mean size"}, "structure": {"about": "In Å, with z along the outward normal. The atoms with lines are numbered, and the rest of the species and the slab's nearest atoms follow.", "cell_ang": [[10.829, 0.0, 0.0], [0.318, 10.751, 0.0], [0.0, 0.0, 27.0]], "atoms": ["Ru1 0.00 0.00 0.00", "C2 1.12 -1.06 -1.56", "C3 -1.73 1.08 0.78", "C4 3.68 0.44 -0.88", "C5 -3.13 0.58 0.94", "C 1.81 -1.18 -0.31", "C 3.20 -0.71 0.00", "C 0.94 -1.86 0.60", "C -0.28 -2.16 -0.07", "C -0.18 -1.67 -1.41", "H 1.51 -0.62 -2.46", "H 3.24 -0.41 1.05", "H 3.90 -1.55 -0.10", "H 3.83 0.10 -1.91", "H 4.65 0.81 -0.53", "H 2.97 1.27 -0.88", "H 1.17 -2.10 1.63", "H -1.13 -2.68 0.35", "H -0.94 -1.77 -2.17", "C -1.22 1.81 -0.34", "C -4.09 1.69 1.38", "C -0.69 1.04 1.77", "C 0.45 1.72 1.24", "C 0.13 2.19 -0.06", "H -1.79 2.06 -1.22", "H -3.47 0.14 0.00", "H -3.14 -0.23 1.68", "H -4.12 2.50 0.64", "H -3.76 2.14 2.32", "H -5.10 1.32 1.52", "H -0.77 0.57 2.74", "H 1.40 1.85 1.75", "H 0.79 2.73 -0.73", "H -0.76 0.59 -2.42", "H -4.52 1.71 -1.59", "O 2.31 3.68 -1.97", "H 1.25 7.21 -1.90", "O 1.81 0.43 -4.53", "H 4.05 -3.37 -1.58", "H 1.86 4.54 -1.90", "O -3.92 1.74 -2.35", "O -3.38 -1.81 -2.52", "O 4.94 -0.41 -4.13", "O -1.17 0.72 -3.30", "Ga 3.61 0.84 -4.57", "O 4.77 -3.25 -2.20", "O 2.62 -2.47 -4.47", "H -1.74 -4.52 -2.96", "H -4.14 -2.04 -1.98", "Zn 4.43 -2.20 -3.81", "Ga -0.06 0.74 -4.79", "O 1.43 6.40 -2.40", "O 4.33 2.41 -4.01", "In -3.26 0.08 -3.45", "Zn -3.21 -2.96 -4.37", "O -2.19 -4.56 -3.81", "Ga 3.68 3.88 -3.09"]}, "run_times": ["the ground state of a slab in VASP, in PBEsol and then r²SCAN and then HSE06, with its answer to a field (138 atoms): 2,056 s on 16 vCPUs (AMD EPYC).", "a core hole of a slab in VASP, in PBEsol and then r²SCAN and then HSE06, 5 runs (138 atoms): 1,311 to 1,985 s each on 16 vCPUs (AMD EPYC, Intel Xeon)."]}